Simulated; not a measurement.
{"formula": "Li6Ru2O7", "space_group": "P-1", "property": "magnetocrystalline anisotropy and orbital moments", "method": {"name": "r²SCAN with spin–orbit coupling, in the projected form, by second variation", "program": "dft", "known_error": "Our tests hardly cover such a crystal, and so don't give its error. r²SCAN has no unique form for spins that can tilt. On 60 random magnets with small cells, in the DFT code but with older PAW data and coarser k-meshes, the spin–orbit part in its multicollinear form, which we trust less, differed from the projected form's by a median of 21%, and had the other sign for 6. In the projected form, second variation came within 10% of self-consistent runs for 56 of the 58 of those that had both."}, "notes": ["These values belong to the calculated collinear order, which may well not be the real one, and another order would have others.", "The anisotropy field is 2K/M, the magnetic hardness is √(K/μ₀M²), and the bound on the energy product is for a coercivity as large as that field.", "With 4d and 5d ions we have set three insulators against measurements, whose sizes are uncertain by a factor of two or three. For SrRu₂O₆ and NaOsO₃ r²SCAN gave the measured easy axis, but a smaller size, by up to about five times, or fifteen with canting left out. For (NH₄)₂ReF₆, with rubidium standing in for its ammonium, it gave about twice the size that a powder's susceptibility suggests, and the other sign.", "The anisotropy is for 0 K, and includes the dipolar energy. We haven't tested the orbital moments against measurements.", "An element's sites are numbered as they come in the structure.", "The remaining notes are on the crystal's structure and ground state.", "r²SCAN can choose the wrong magnetic order, or give one to a crystal that really has none."], "caution": "The crystal's structure or ground state is in some doubt; see the notes after the results.", "structure": {"cell": {"a": 5.041, "b": 5.007, "c": 5.873, "alpha": 88.73, "beta": 72.63, "gamma": 79.23}, "sites": [["Li", "2i", 0.2676, 0.576, 0.4379], ["Li", "2i", 0.2852, 0.1307, 0.1728], ["Li", "2i", 0.3074, 0.14, 0.6804], ["Ru", "2i", 0.2349, 0.6326, 0.9357], ["O", "1a", 0, 0, 0], ["O", "2i", 0.0005, 0.5003, 0.2509], ["O", "2i", 0.467, 0.761, 0.6399], ["O", "2i", 0.4947, 0.7277, 0.1193]], "relaxed_in": "r²SCAN", "starting_structure": "a calculated one from the Open Quantum Materials Database"}, "values": {"anisotropy_constant_MJ_per_m3": 1.88, "anisotropy_energy_meV_per_magnetic_atom": 0.82, "easy_axis": "[1 0.43 0.18]", "hard_axis": "[−0.40 −0.24 1]", "direction_is_clear_of_the_known_error": null, "anisotropy_field_T": 14, "magnetic_hardness_parameter": 4.59, "bound_on_the_energy_product_kJ_per_m3": 22, "spin_magnetisation_T": 0.34, "orbital_moments_μB": {"spins along [1 0.43 0.18]": {"Ru": 0.017, "O1": 0.009, "O2": 0.01, "O3": 0.008, "O4": 0.008}, "spins along [−0.63 1 0.18]": {"Ru": 0.038, "O1": -0.003, "O2": 0.006, "O3": 0.005, "O4": 0.007}}}, "ground_state": {"method": "r²SCAN", "program": "dft", "energy_above_hull_meV_per_atom": 23, "magnetic_order": "ferromagnetic", "kind_of_order_is_decided_in_this_method": false}, "notes_on_the_results": {"notes": ["These values may be far off, even in sign, since it is an insulator whose Ru has a d orbital of the minority spin that is 65% full.", "Spin–orbit coupling is added to the collinear state by second variation. In r²SCAN the spin moments within atomic spheres are Ru 1.14, O1 0.26, O2 0.11, O3 0.12, O4 0.08 μB. Without spin–orbit coupling, and on a rough k-mesh, the gap is about 0.1 eV.", "The easiest direction comes out as [1 0.43 0.18]. Spins along [−0.63 1 0.18] cost 0.82 meV per magnetic atom more, and along [−0.40 −0.24 1], the hardest, 2.34. The barrier between the first two is K = 1.88 MJ/m³, to within about 0.01 from the k-points and their smearing.", "In meV per magnetic atom, the energy along [−0.63 1 0.18] less that along [1 0.43 0.18] is made of +0.82 from spin–orbit coupling in second variation and +0.00 from the dipolar fields between the atoms (without a sample's shape). Half the change in each element's spin–orbit energy is Li +0.00, Ru +0.71, O +0.06. That splits what two elements cause together equally between them, and would add up to the first part if second order were exact.", "Orbital moments are means over a site's atoms, projected on orthogonalised (Löwdin) atomic orbitals, in second variation, and positive where parallel to the atom's spin.", "The dipolar part is summed over the spin density of the run without spin–orbit coupling. It leaves out each atom's field on itself, taking an atom to be all the points that lie nearest to it.", "In its projected form, r²SCAN sees the spin density only along the direction that is being tested, so a tilt of the spins away from that direction has no exchange field.", "The finest k-mesh has 2,560 points, with a smearing of 0.1 eV. The directions are compared by their free energies at that smearing. The PAW data and the cutoff, of 594 eV, are the defaults of the DFT code.", "The remaining notes are on the crystal's structure and ground state.", "The magnetic order is undecided, since the lowest states are too close to rank with confidence.", "Without a U, the gap in r²SCAN of a compound with moments on an open d shell can be several times too narrow.", "The ground state leaves out spin–orbit coupling, which is strong on Ru, and can change or remove the moments, and with them the order and any gap."]}, "run_times": {"this_property": ["r²SCAN single point (15 atoms, 320 k-points, spin-polarised): 29 s on 8 vCPUs (Intel Xeon).", "NumPy and SciPy, dipolar sum over the spin density: 5 s on 8 vCPUs (Intel Xeon).", "r²SCAN single point with force-theorem magnetic anisotropy, continued from the converged state (15 atoms, 320 k-points, 2,560-point k-mesh for the non-self-consistent bands, spin-polarised): 4.0 min on 8 vCPUs (Intel Xeon).", "Together these used 36 vCPU-minutes."]}}